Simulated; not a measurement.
{"material": "amorphous Al₅₈Ti₄₂ oxide", "nominal_atomic_percent": {"Al": 21.4, "O": 63.1, "Ti": 15.5}, "how_its_cells_were_made": "The learned potential PET-MAD-S 1.6 cooled 6 melts of about 102 atoms (starting temperature 3100 to 3500 K) at 68 to 77 K/ps, with its pressure corrected to DFT's, to 45% of their starting temperature, and then to 300 K in a few ps. VASP, in r²SCAN+rVV10 without spin, then relaxed each glass's atoms and volume at 0 K. Springs kept the hot anions from pairing. So fast a quench leaves more disorder than a real glass has, and the composition may really crystallise or unmix.", "cell": "Number 6 of 6. One cell's values scatter about the glass's.", "atoms_in_the_cell": {"Al": 22, "O": 63, "Ti": 15}, "structure": {"method": "A learned potential's quench, last relaxed in r²SCAN+rVV10 by our DFT code.", "cubic_cell_side_angstrom": 10.286, "positions_angstrom": {"Al": [[2.69, 1.74, 8.99], [2.08, 7.18, 2.48], [7.87, 7.04, 1.47], [0.51, 1.23, 1.21], [5.1, 7.03, 6.41], [9.83, 3.63, 7.5], [4.57, 1.09, 4.8], [3.06, 9.88, 6.86], [6.33, 4.76, 0.74], [5.9, 2.61, 8.65], [8.04, 10.1, 0.86], [7.58, 1.94, 5.9], [0.21, 8.27, 0.19], [3.78, 8.63, 4.07], [1.89, 2.24, 5.89], [8.27, 2.88, 0.74], [0.78, 3.83, 9.93], [6.99, 7.55, 9.15], [2.5, 9.87, 1.08], [9.74, 2.4, 3.74], [9.07, 5.69, 9.48], [5.63, 0.19, 2.27]], "O": [[7.42, 8.44, 0.42], [8.58, 5.53, 5.27], [9.84, 9.81, 0.78], [2.86, 5.47, 2.84], [1.75, 8.27, 1.06], [2.48, 3.48, 9.25], [7.56, 0.2, 5.47], [5.09, 9.81, 3.84], [6.34, 0.55, 0.61], [8.45, 1.32, 10.09], [9.72, 9.88, 3.77], [0.34, 3.9, 3.71], [4.84, 0.22, 6.51], [4.52, 1.59, 9.23], [3.21, 5.09, 5.85], [5.27, 1.79, 2.99], [3.86, 7.06, 10.01], [3.46, 2.52, 5.15], [9.36, 4.2, 0.24], [6.51, 8.18, 6.05], [6.0, 6.64, 7.98], [5.92, 2.4, 5.37], [0.06, 2.45, 8.81], [1.23, 9.35, 6.48], [1.95, 8.31, 3.89], [3.02, 10.21, 4.99], [9.12, 9.74, 7.9], [1.82, 0.8, 10.26], [0.74, 1.54, 4.74], [6.29, 6.22, 2.08], [8.19, 4.42, 7.73], [7.24, 3.73, 1.98], [1.18, 2.99, 1.27], [3.67, 8.05, 6.96], [0.51, 6.32, 2.91], [0.92, 8.03, 8.82], [0.25, 5.02, 8.47], [9.14, 8.15, 5.52], [8.11, 2.65, 4.34], [4.58, 7.14, 4.67], [9.13, 2.19, 6.7], [7.02, 1.48, 7.72], [5.97, 5.41, 5.98], [3.37, 9.61, 8.83], [4.93, 3.61, 7.6], [3.85, 7.71, 2.46], [4.59, 4.63, 0.71], [8.53, 7.03, 8.19], [0.68, 6.64, 6.08], [9.5, 6.89, 0.54], [2.75, 5.92, 8.22], [4.21, 9.95, 1.18], [8.38, 7.5, 3.18], [7.33, 5.98, 10.19], [1.65, 0.38, 2.44], [7.39, 9.98, 2.6], [9.33, 1.9, 2.05], [1.66, 5.34, 0.52], [5.19, 4.42, 3.84], [2.37, 1.27, 7.31], [1.01, 3.67, 6.46], [6.78, 3.35, 9.94], [6.21, 9.19, 8.65]], "Ti": [[6.45, 9.77, 6.83], [1.71, 5.37, 6.83], [4.71, 6.14, 3.05], [8.13, 9.19, 4.12], [5.04, 10.19, 9.76], [10.21, 8.37, 7.12], [2.89, 7.76, 8.73], [7.53, 5.84, 6.87], [1.3, 4.56, 2.39], [4.66, 3.96, 5.87], [8.96, 1.19, 8.34], [9.68, 6.64, 4.48], [1.21, 10.03, 4.15], [6.39, 3.12, 3.5], [3.25, 5.15, 9.94]]}}, "density": {"method": "The volume that VASP's r²SCAN+rVV10 gave after the learned potential's quench.", "known_error": "It was 4% from the measured density (root mean square) in 45 oxide glasses and dense films.", "g_per_cm3": 3.54}, "thermal_conductivity": {"method": "Calculated by the harmonic theory of Allen and Feldman, in r²SCAN+rVV10 without spin, by our plane-wave PAW DFT code. That relaxed the cell's atoms again at its volume, to 0.003 eV/Å, and found its force constants by perturbation theory, at 500 eV and Γ. They were interpolated to 4×4×4 wavevectors, with the long-ranged forces of the Born charges. A mode's diffusivity sums its couplings to the others by the heat flux, and we gave that sum's delta function a Gaussian's standard deviation of 1.4 meV, which is four spacings of the lower half of the modes. The modes have Bose–Einstein statistics, and the structure is frozen at every temperature. Anharmonicity, the long free paths of sound waves, any electrons' heat and a film's interfaces are left out.", "known_error": "It usually reads low, and it failed its check on films. For about 55 bulk oxide glasses at room temperature, it gave a median 0.8 of the measured value, and 0.65 to 1.1 for eight in ten. About a quarter of those were measured as diffusivities, which we multiplied by our own heat capacities. For 19 oxide and nitride films the median was 0.8 too, but that range was 0.5 to 1.6, and it predicted the changes between one laboratory's films no better than assuming none. In–Zn and In–Ga–Zn oxides read 0.45 to 0.75, and no oxide of Hf or Zr could be checked. Other temperatures are nearly unchecked, and the cold values can be much lower still, as Si₃N₄'s was at 100 K.", "at_300_k_w_per_m_k": 1.36, "along_x_y_and_z_at_300_k_w_per_m_k": [1.42, 1.37, 1.29], "by_temperature_w_per_m_k": {"100 K": 0.528, "150 K": 0.828, "200 K": 1.06, "250 K": 1.23, "300 K": 1.36, "400 K": 1.52, "500 K": 1.61, "600 K": 1.67}}, "dielectric_response": {"method": "Perturbation theory in r²SCAN+rVV10 by our DFT code, on a shifted 2×2×2 mesh, with the ions' part from the harmonic modes at Γ. One soft mode can dominate that part in a cell.", "known_error": "These weren't themselves checked against measurements. In 356 oxide cells both constants were a median 2% above those of a method in VASP, whose static constant erred by about 25% against measured oxides. That one was 1.6 to 1.8 times too high for five of nine films with much La or Zr, and only 0.4 to 0.6 of the four highest measured constants, those of Nb₂O₅, SrTa₂O₆, LaLuO₃ and a bismuth borate.", "electronic_dielectric_constant": 3.93, "static_dielectric_constant": 15.0, "mean_born_charges_e": {"Al": 3.09, "O": -2.18, "Ti": 4.63}}, "run_times": ["r²SCAN+rVV10 relaxation, perturbation theory with a field and Allen–Feldman sums in our DFT code (100 atoms): 383 s on 16 vCPUs (AMD EPYC)."]}